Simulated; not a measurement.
{"title": "the first reaction of H• near the Si–Ge back bond of (*Ge)(*GeCl)(*Si)SiCl, on Si₀.₅Ge₀.₅(100)-(2×1), with one Cl on each dimer atom", "sort": "an etchant's first reaction at a bond", "process": "chemical etching, by neutral molecules or atoms in a vacuum, with no ions, light or solvent", "equation": "the surface + H(g) → H (on the site's own Si49), with the surface's Si49–Ge52 parted", "notation": "A star marks an atom that is bound to the rest of the solid, a dot a dangling bond, and (g) one molecule or atom in the gas.", "surface": "Si₀.₅Ge₀.₅(100)-(2×1), with one Cl on each dimer atom.", "molecules": ["H, hydrogen atom"], "method": {"slab": "The slab was cut from the bulk crystal, with 7 atomic layers and an H-capped back. The lowest 2 layers and their H are held. For this record DFT relaxed all but the 32 held atoms of the slab's 80 (Ge₂₈Si₂₈H₁₆Cl₈), in a periodic cell of 11.07 by 11.07 Å at 90° (1.22 nm²) that is 25 Å high.", "dft": "Plane-wave PAW DFT, with a cutoff of 510 eV (around which the plane waves fade out), a 2×2 mesh of k-points shifted from Γ by 0.5 and 0.5 of a step, Gaussian smearing of 0.01 eV and a dipole correction. Each gas is one molecule in a box, at the same cutoff. Structures were converged on r²SCAN+rVV10's own forces, to 0.03 eV/Å unless a doubt says otherwise, by our optimiser, in which a learned potential only chooses the next point. Each energy is then a single point with a search for lower electronic states, magnetic ones included. The values in HSE06-D3(BJ), rev-vdW-DF2 and RPBE are such single points on r²SCAN+rVV10's structures, and not those methods' own minima or saddles. RPBE has no dispersion term, so can put a state that dispersion binds, as it does a large adsorbed molecule, far too high.", "search": "Paths were searched with the potential PET-MAD (PET-MAD-S 1.6, learned from r²SCAN without spin), with D3(BJ) added. From 2 choices of reacting atoms it relaxed 80 poses with the bonds half made, tried to climb from 12 of them to saddles, and drove the bonds from 26 other starts, and found 0 paths. The choices were of these sorts: at the reacting atom; at its neighbour. One of the lowest paths was then tried in DFT. Each saddle has a negative curvature in DFT, and was followed down on both sides. A lower path, or another reaction altogether, may exist. Any barrier between the gas and the path's start wasn't searched for in DFT. Beside those counts, a second search from 29 new starts, with another learned potential, offered DFT two further paths. The path that is given came from it. Paths that begin after some other reaction were refused.", "clusters": "A value “on a cluster” is the slab's in HSE06-D3(BJ), plus the named method's less HSE06-D3(BJ)'s on H13Cl2Ge5Si4, which is cut from each structure around the reacting atoms, with H on its 12 cut bonds. A gas is its own cluster. Those runs are the DFT code's, all-electron and scalar-relativistic, with the functionals in x2c-TZVPPall with added diffuse functions, and with no counterpoise correction. Whatever the cluster leaves out, such as most of a molecule's binding by dispersion, stays the hybrid's. As a test of the cut, the change from r²SCAN+rVV10 to HSE06-D3(BJ) in the reaction energy differs by 0.00 eV between cluster and slab, or 0% of that value.", "zero_point_terms": "They are harmonic, from the vibrations of 6 atoms at and around the reacting bonds, with all the others held.", "warnings": "The optimiser's points go through the program's interface for dynamics, which can warn of a trajectory's energy whenever the search jumps to an unrelated structure. A real change of electronic state at a given structure shows against its single point, and is then listed as a doubt."}, "known_errors": ["For five abstractions of H from silanes and germane by H or Br atoms in the gas, whose measured activation energies are 0.03 to 0.22 eV, r²SCAN+rVV10 and HSE06-D3(BJ) gave no barrier, and CCSD(T) on r²SCAN+rVV10's paths was 67% too low, so all missed our mark. The highest step of one atom's removal didn't predict the measured activation energies of eight whole etches of Si and SiO₂, and missed our mark. Three of those, all by halogens or their atoms, had a stage for which no path to a stable product was found, and the other five were off by 0.8 eV on average (about 80%).", "In a random 44 steps with a whole barrier, a harder search from another seed moved that by a mean 0.04 eV (3%), and lowered no highest saddle by over 0.05 eV, but in two it found only a barrier 0.3 or 0.5 eV (5 or 48%) higher. Of eight with a partial or stray path, it lowered one by 1.05 eV (75% of those barriers' mean). Of 11 with no barrier, it gave a saddle in one. ", "Energies are electronic ones, extrapolated to no smearing, with no zero-point, thermal or entropy terms and no spin–orbit coupling. They hold for this slab and coverage, and the slab's size wasn't varied for this case.", "Only this bond was searched, so the etchant may react more easily at another. "], "doubts": ["Semilocal DFT spreads an unpaired electron too widely, which usually lowers a radical's barriers, and can remove them.", "The alloy is one random arrangement, with each layer half Ge and every dimer Si–Ge, whereas Ge gathers at a real face.", "Some of these results are doubtful; see the notes after them."], "reacting_bonds": {"mechanism_searched": "A search for the cleavage of just this bond found no path from the whole etchant and surface. So this one asked only for the radical's binding to either of its atoms, and the equation tells what followed.", "how_the_search_began": "at the reacting atom", "bonds_to_form": ["Si49–H81"]}, "outcome": "One saddle was found on the path.", "values": [{"quantity": "barrier", "definition": "The energy of the saddle less that of the path's start.", "eV": {"r²SCAN+rVV10": 0.0, "HSE06-D3(BJ)": 0.02, "rev-vdW-DF2": 0.0, "RPBE": 0.05, "ωB97M-V on a cluster": 0.02}, "agreement": "The slab's 3 methods with dispersion span 0.02 eV.", "zero_point_term_to_add_eV": {"r²SCAN+rVV10": 0.0}}, {"quantity": "saddle's energy from the gas", "definition": "The energy of the saddle less that of the reactants apart. It's negative where the saddle lies below the gas's level.", "eV": {"r²SCAN+rVV10": -0.07, "HSE06-D3(BJ)": -0.01, "rev-vdW-DF2": -0.06, "RPBE": 0.14, "ωB97M-V on a cluster": 0.05}, "agreement": "The slab's 3 methods with dispersion agree on the sign, and span 0.06 eV. RPBE, without dispersion, has the opposite sign to r²SCAN+rVV10. ωB97M-V on a cluster has the opposite sign to r²SCAN+rVV10.", "zero_point_term_to_add_eV": {"r²SCAN+rVV10": 0.03}}, {"quantity": "reverse barrier", "definition": "The energy of the saddle less that of the path's end.", "eV": {"r²SCAN+rVV10": 1.3, "HSE06-D3(BJ)": 1.29, "rev-vdW-DF2": 1.4, "RPBE": 1.15, "ωB97M-V on a cluster": 1.45}, "agreement": "The slab's 3 methods with dispersion span 0.11 eV, or 8% of r²SCAN+rVV10's value.", "zero_point_term_to_add_eV": {"r²SCAN+rVV10": -0.17}}, {"quantity": "largest rise", "definition": "Each method's own largest rise from one state to a later one, between the reactants and the products, among the states that it calculated. In r²SCAN+rVV10 it's from the path's start to the saddle.", "eV": {"r²SCAN+rVV10": 0.0, "HSE06-D3(BJ)": 0.02, "rev-vdW-DF2": 0.0, "RPBE": 0.14, "ωB97M-V on a cluster": 0.05}, "agreement": "The slab's 3 methods with dispersion span 0.02 eV.", "zero_point_term_to_add_eV": {"r²SCAN+rVV10": 0.0}}, {"quantity": "adsorption energy", "definition": "The energy of the path's start less that of the reactants apart. It's negative where the gas binds, before it reacts. Only places near the reacting sites were searched.", "eV": {"r²SCAN+rVV10": -0.07, "HSE06-D3(BJ)": -0.02, "rev-vdW-DF2": -0.07, "RPBE": 0.09, "ωB97M-V on a cluster": 0.03}, "agreement": "The slab's 3 methods with dispersion agree on the sign, and span 0.05 eV. RPBE, without dispersion, has the opposite sign to r²SCAN+rVV10.", "zero_point_term_to_add_eV": {"r²SCAN+rVV10": 0.03}}, {"quantity": "reaction energy", "definition": "The energy of the path's end less that of the reactants apart. It's negative where the step releases energy. The product is the minimum in which this path ends, and may not be the lowest.", "eV": {"r²SCAN+rVV10": -1.37, "HSE06-D3(BJ)": -1.3, "rev-vdW-DF2": -1.47, "RPBE": -1.01, "ωB97M-V on a cluster": -1.39}, "agreement": "The slab's 3 methods with dispersion agree on the sign, and span 0.17 eV, or 12% of r²SCAN+rVV10's value. RPBE, without dispersion, has the same sign as r²SCAN+rVV10.", "zero_point_term_to_add_eV": {"r²SCAN+rVV10": 0.2}}], "rate_constants": {"about": "log₁₀ of rates in s⁻¹ over one saddle at one site, by harmonic transition-state theory. Each takes its method's energies, and r²SCAN+rVV10's quantum vibrations of the atoms that the zero-point terms cover, with those under 50 cm⁻¹ raised to that. The spread is that of the methods with dispersion. It isn't the whole error, since tunnelling, other paths, anharmonic motion and the other atoms' entropy are left out. None is given where a barrier is too low for the theory, or from a molecule that the method binds by under 3kT. They haven't been checked against measurements, and aren't rates of growth or etching.", "tables": [{"of": "From the gas over the saddle. It's for a free site and an ideal gas at 1 Torr, and holds while adsorbed molecules mostly desorb again. None is given where they would mostly fill the site.", "rates": [{"celsius": 25, "log10_per_second": {"r²SCAN+rVV10": null, "HSE06-D3(BJ)": 5.1, "rev-vdW-DF2": null, "RPBE": 2.6, "ωB97M-V on a cluster": 4.1}}, {"celsius": 250, "log10_per_second": {"r²SCAN+rVV10": null, "HSE06-D3(BJ)": 5.2, "rev-vdW-DF2": null, "RPBE": 3.8, "ωB97M-V on a cluster": 4.7}}, {"celsius": 600, "log10_per_second": {"r²SCAN+rVV10": null, "HSE06-D3(BJ)": 5.3, "rev-vdW-DF2": null, "RPBE": 4.5, "ωB97M-V on a cluster": 5.0}}]}, {"of": "Backwards from the path's end over the saddle.", "rates": [{"celsius": 25, "log10_per_second": {"r²SCAN+rVV10": -6.3, "HSE06-D3(BJ)": -6.2, "rev-vdW-DF2": -8.1, "RPBE": -3.9, "ωB97M-V on a cluster": -8.8}, "spread_in_decades": 2.6}, {"celsius": 250, "log10_per_second": {"r²SCAN+rVV10": 2.2, "HSE06-D3(BJ)": 2.3, "rev-vdW-DF2": 1.2, "RPBE": 3.6, "ωB97M-V on a cluster": 0.8}, "spread_in_decades": 1.5}, {"celsius": 600, "log10_per_second": {"r²SCAN+rVV10": 6.9, "HSE06-D3(BJ)": 6.9, "rev-vdW-DF2": 6.3, "RPBE": 7.7, "ωB97M-V on a cluster": 6.0}, "spread_in_decades": 0.9}]}]}, "states": {"about": "All of these are r²SCAN+rVV10's, unless a key names another method. An atom's number is its place in the cell, and a bonded neighbour is any atom within about 1.3 times the sum of the covalent radii, which at a saddle can be a mere contact. Energies count from the surface before the step, with any arriving gas far away. An imaginary wavenumber is from DFT's curvature along a direction that the optimiser's model gave, so its size is a lower limit. Stiff vibrations are the harmonic ones above 1300 cm⁻¹, of the atoms around the reacting bonds alone. Bader's charges are left out where their basins were doubtful, and on a slab with covalent bonds between like atoms, where their signs can mislead. Löwdin's are on another scale, and are too positive by the electrons that their orbitals miss, as their mean shows. Atoms' moments are Hirshfeld's. A slab's gap and edges are those of the whole thin slab at its k-points, surface states and underside included, so they aren't the material's own. Those points omit Γ, so they can overstate even the slab's gap, and serve only to compare states. The dipole is the whole cell's, and is positive where its positive end is on top.", "in_order": [{"state": "the surface before the step", "is": "a minimum", "bonded_neighbours_Å": {"Si49": "Cl73 2.05, Si42 2.36, Ge41 2.39, Ge52 2.47"}, "loewdin_charges_e": {"Si49": 0.42, "mean of all atoms": 0.04}, "gap_eV": {"r²SCAN+rVV10": 1.48, "HSE06-D3(BJ)": 1.89}, "band_edges_from_the_vacuum_eV": {"r²SCAN+rVV10": {"highest_filled": -6.31, "lowest_empty": -4.84}, "HSE06-D3(BJ)": {"highest_filled": -6.61, "lowest_empty": -4.72}}, "dipole_e_Å": -0.9}, {"state": "the arriving gas", "is": "an atom of H", "bonded_neighbours_Å": {"H81": "none"}, "loewdin_charges_e": {"H81": 0.0, "mean of all atoms": 0.0}, "moments_muB": {"molecule": 1.0, "H81": 1.0}}, {"state": "the path's start", "is": "a minimum", "energy_eV": -0.07, "lengths_Å": {"Si49–H81": 4.11}, "bonded_neighbours_Å": {"Si49": "Cl73 2.05, Si42 2.36, Ge41 2.39, Ge52 2.47", "H81": "none"}, "loewdin_charges_e": {"Si49": 0.42, "H81": -0.02, "mean of all atoms": 0.04}, "moments_muB": {"cell": 1.0, "H81": 0.89}, "gap_eV": {"r²SCAN+rVV10": 1.48, "HSE06-D3(BJ)": 1.89}, "dipole_e_Å": -0.92}, {"state": "the saddle", "is": "a saddle", "energy_eV": -0.07, "lengths_Å": {"Si49–H81": 3.79}, "imaginary_wavenumber_per_cm": 95, "bonded_neighbours_Å": {"Si49": "Cl73 2.05, Si42 2.36, Ge41 2.39, Ge52 2.47", "H81": "none"}, "loewdin_charges_e": {"Si49": 0.42, "H81": -0.02, "mean of all atoms": 0.04}, "moments_muB": {"cell": 1.0, "H81": 0.85}, "gap_eV": {"r²SCAN+rVV10": 1.47, "HSE06-D3(BJ)": 1.89}, "dipole_e_Å": -0.91}, {"state": "the path's end", "is": "a minimum", "energy_eV": -1.37, "lengths_Å": {"Si49–H81": 1.48}, "stiff_vibrations_per_cm": [2190], "bonded_neighbours_Å": {"Si49": "H81 1.48, Cl73 2.07, Si42 2.35, Ge41 2.39", "H81": "Si49 1.48"}, "loewdin_charges_e": {"Si49": 0.5, "H81": -0.04, "mean of all atoms": 0.04}, "moments_muB": {"cell": 1.0, "Ge52": 0.43}, "gap_eV": {"r²SCAN+rVV10": 0.84, "HSE06-D3(BJ)": 1.2}, "dipole_e_Å": -0.88, "other_bonds_since_the_reactants": "Si49–Ge52 parted"}]}, "structures": {"about": "Positions in Å of the reacting groups and the atoms that hold them, with the vacuum along +z. The minima and saddles are r²SCAN+rVV10's. The slab is periodic in its plane, so two bonded atoms may be printed a cell apart.", "the path's start": "Ge41 4.22 4.10 13.93; Si42 6.97 6.85 13.85; Si49 6.04 5.09 15.12; Ge52 7.76 3.32 15.13; Cl73 5.54 5.63 17.04; H81 8.27 5.60 18.53", "the saddle": "Ge41 4.22 4.10 13.93; Si42 6.97 6.85 13.85; Si49 6.03 5.09 15.13; Ge52 7.76 3.32 15.14; Cl73 5.49 5.63 17.03; H81 8.28 5.60 18.14", "the path's end": "Ge41 4.24 4.10 13.95; Si42 6.97 6.85 13.84; Si49 5.65 5.51 15.27; Ge52 7.95 3.13 15.09; Cl73 4.41 6.82 16.27; H81 6.39 4.83 16.35"}, "notes_on_the_results": {"doubts": ["By the path's end, Si49–Ge52 parted too. The search didn't ask for that, and the energies include it.", "At the saddle none of the step's own bonds is clearly forming or breaking: each is either well beyond a bond's length or little changed by the unstable mode, in which H81 moves most. So it's either a very loose saddle or that of another motion on the way, such as a group's turning. Values that rest on it are this path's, and a better path may lie lower."]}, "run_times": ["search for the step's paths with the learned potential PET-MAD and D3(BJ), 2 runs (81 atoms): 1,022 to 1,114 s each on 16 vCPUs (AMD EPYC, Intel Xeon).", "starts for a second search with the learned potential PET-MAD and D3(BJ), 2 runs (81 atoms): 116 to 149 s each on 8 vCPUs (AMD EPYC).", "searches for saddles and their ends with a learned potential, and not DFT, 2 runs (81 atoms): 37 to 49 s each on one shared H100.", "single points on a second search's paths with the learned potential PET-MAD and D3(BJ), 2 runs (81 atoms): 29 to 34 s each on 4 vCPUs (AMD EPYC).", "r²SCAN+rVV10 relaxation, with the learned potential PET-MAD choosing the steps, 8 runs (80 to 81 atoms): 36 to 519 s each on 16 vCPUs (AMD EPYC, AMD EPYC 9755, Intel Xeon, Intel Xeon 6975P-C).", "r²SCAN+rVV10 single point, with a search for lower electronic states, 11 runs (80 to 81 atoms): 76 to 432 s each on 16 vCPUs (AMD EPYC, AMD EPYC 9755, Intel Xeon).", "r²SCAN+rVV10 relaxation of a molecule in the DFT code, with the learned potential PET-MAD choosing the steps (1 atoms): 36 s on 8 vCPUs (AMD EPYC).", "r²SCAN+rVV10 single point of a molecule in the DFT code, with a search for lower electronic states (1 atoms): 39 s on 8 vCPUs (AMD EPYC).", "r²SCAN+rVV10 search for saddles and their ends in the DFT code, with the learned potential PET-MAD choosing the steps, 2 runs (81 atoms): 2,491 to 6,896 s each on 16 vCPUs (AMD EPYC 9755, Intel Xeon).", "search for the lowest product with the learned potential PET-MAD and D3(BJ) (81 atoms): 102 s on 16 vCPUs (Intel Xeon).", "rev-vdW-DF2 single point of a molecule in the DFT code, with a search for lower electronic states (1 atoms): 11 s on 8 vCPUs (AMD EPYC).", "RPBE single point of a molecule in the DFT code, with a search for lower electronic states (1 atoms): 8 s on 8 vCPUs (AMD EPYC).", "HSE06-D3(BJ) single point of a molecule in the DFT code, with a search for lower electronic states (1 atoms): 8 s on 8 vCPUs (AMD EPYC).", "rev-vdW-DF2 single point, with a search for lower electronic states, 4 runs (80 to 81 atoms): 98 to 491 s each on 16 vCPUs (AMD EPYC, Intel Xeon).", "RPBE single point, with a search for lower electronic states, 4 runs (80 to 81 atoms): 56 to 233 s each on 16 vCPUs (AMD EPYC, Intel Xeon).", "HSE06-D3(BJ) single point, with a search for lower electronic states (80 atoms): 16 s on one H200.", "HSE06-D3(BJ) single point, with a search for lower electronic states, 2 runs (81 atoms): 474 to 804 s each on 16 vCPUs (AMD EPYC, Intel Xeon).", "r²SCAN+rVV10 force constants by finite differences in the DFT code, 7 runs (80 to 81 atoms): 644 to 2,380 s each on 16 vCPUs (AMD EPYC, Intel Xeon).", "r²SCAN+rVV10 force constants by finite differences in the DFT code (1 atoms): 29 s on 8 vCPUs (AMD EPYC).", "ωB97M-V single point, with a search for lower electronic states (81 atoms): 1,203 s on 16 vCPUs (AMD EPYC).", "rev-vdW-DF2 single points on 3 structures in the DFT code, with a search for lower electronic states (81 atoms): 233 s on 16 vCPUs (AMD EPYC).", "RPBE single points on 3 structures in the DFT code, with a search for lower electronic states (81 atoms): 662 s on 16 vCPUs (Intel Xeon).", "HSE06-D3(BJ) single points on 3 structures in the DFT code, with a search for lower electronic states (81 atoms): 83 s on one H100.", "single points of a molecule or a capped cluster in HSE06-D3(BJ), ωB97M-V, r²SCAN+rVV10, in a triple-zeta basis, in the DFT code, 5 runs (1 to 24 atoms): 4 to 213 s each on 8 vCPUs (AMD EPYC, Intel Xeon).", "search for open lines to the bond with the learned potential PET-MAD and D3(BJ) (81 atoms): 184 s on 16 vCPUs (AMD EPYC).", "r²SCAN+rVV10 search for a direct attack in the DFT code, with the learned potential PET-MAD choosing the steps, 5 runs (81 atoms): 964 to 10,959 s each on 16 vCPUs (AMD EPYC, Intel Xeon).", "search for an intact product with the learned potential PET-MAD and D3(BJ) (81 atoms): 148 s on 16 vCPUs (Intel Xeon).", "HSE06-D3(BJ) single point, with a search for lower electronic states (81 atoms): 22 s on one H100."]}